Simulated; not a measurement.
{"formula": "Hf2PdPtSn2", "space_group": "Pm", "property": "electric field gradients and quadrupole couplings", "method": {"name": "r²SCAN", "program": "dft", "known_error": "In our tests on 74 crystals, 83 quadrupole couplings of various elements lay typically 10% from the measured ones, and within 25% four times in five, though small ones can be far off."}, "notes": ["The gradients are for atoms at rest. Vzz is the tensor's principal value of largest size. A coupling is the size of eQVzz/h, for the isotope's tabulated quadrupole moment Q (Stone, IAEA, INDC(NDS)-0833, 2021). A site's number counts its element's sites in the structure's order.", "Spin–orbit coupling is left out, which can move the gradients at and beside Hf, Pt and Sn. In our tests it moved some heavy elements' by next to nothing, and Bi's in Bi₂Se₃ by over half.", "The remaining notes are on the crystal's structure and ground state.", "In an intermetallic compound, boride, carbide or silicide of a transition metal, the gap in r²SCAN can be too wide as well as too narrow."], "caution": "Some of these results are doubtful; see the notes after them.", "values": {"sites": {"Hf1": {"Vzz_1e21_V_per_m2": 4.29, "asymmetry": 0.98, "isotope": "177Hf", "quadrupole_coupling_size_MHz": 349, "highest_NQR_line_MHz": 67.1}, "Hf2": {"Vzz_1e21_V_per_m2": 3.97, "asymmetry": 0.23, "Vzz_axis": "towards a neighbouring Pd", "isotope": "177Hf", "quadrupole_coupling_size_MHz": 324, "highest_NQR_line_MHz": 69.0}, "Hf3": {"Vzz_1e21_V_per_m2": 3.68, "asymmetry": 0.09, "Vzz_axis": "towards a neighbouring Pd", "isotope": "177Hf", "quadrupole_coupling_size_MHz": 300, "highest_NQR_line_MHz": 64.1}, "Hf4": {"Vzz_1e21_V_per_m2": 0.25, "asymmetry": 0.08, "Vzz_axis": "at 83° to its shortest bond (to Pd)", "isotope": "177Hf", "quadrupole_coupling_size_MHz": 20.4, "highest_NQR_line_MHz": 4.38}, "Hf5": {"Vzz_1e21_V_per_m2": -4.11, "asymmetry": 0.03, "Vzz_axis": "towards a neighbouring Pt", "isotope": "177Hf", "quadrupole_coupling_size_MHz": 335, "highest_NQR_line_MHz": 71.7}, "Hf6": {"Vzz_1e21_V_per_m2": -4.37, "asymmetry": 0.94, "Vzz_axis": "at 34° to its shortest bond (to Pt)", "isotope": "177Hf", "quadrupole_coupling_size_MHz": 356, "highest_NQR_line_MHz": 69.1}, "Hf7": {"Vzz_1e21_V_per_m2": 4.14, "asymmetry": 0.95, "Vzz_axis": "along b", "isotope": "177Hf", "quadrupole_coupling_size_MHz": 337, "highest_NQR_line_MHz": 65.3}, "Hf8": {"Vzz_1e21_V_per_m2": 3.67, "asymmetry": 0.1, "Vzz_axis": "towards a neighbouring Pd", "isotope": "177Hf", "quadrupole_coupling_size_MHz": 299, "highest_NQR_line_MHz": 64.0}, "Pd1": {"Vzz_1e21_V_per_m2": null}, "Pd2": {"Vzz_1e21_V_per_m2": null}, "Pd3": {"Vzz_1e21_V_per_m2": null}, "Pd4": {"Vzz_1e21_V_per_m2": null}, "Pt1": {"Vzz_1e21_V_per_m2": null}, "Pt2": {"Vzz_1e21_V_per_m2": null}, "Pt3": {"Vzz_1e21_V_per_m2": null}, "Pt4": {"Vzz_1e21_V_per_m2": null}, "Sn1": {"Vzz_1e21_V_per_m2": 2.3, "asymmetry": 0.13}, "Sn2": {"Vzz_1e21_V_per_m2": 2.78, "asymmetry": 0.91}, "Sn3": {"Vzz_1e21_V_per_m2": -2.87, "asymmetry": 0.84}, "Sn4": {"Vzz_1e21_V_per_m2": -2.38, "asymmetry": 0.04}, "Sn5": {"Vzz_1e21_V_per_m2": 2.84, "asymmetry": 0.98}, "Sn6": {"Vzz_1e21_V_per_m2": 0.4, "asymmetry": 0.11}, "Sn7": {"Vzz_1e21_V_per_m2": 2.41, "asymmetry": 0.13}, "Sn8": {"Vzz_1e21_V_per_m2": 2.69, "asymmetry": 0.23}}}, "structure": {"cell": {"a": 7.759, "b": 4.479, "c": 14.855, "beta": 100.01}, "sites": [["Hf", "1a", 0, 0, 0], ["Hf", "1a", 0.2494, 0, 0.7495], ["Hf", "1a", 0.4985, 0, 0.4989], ["Hf", "1a", 0.7491, 0, 0.2496], ["Hf", "1b", 0.2476, 0.5, 0.2489], ["Hf", "1b", 0.4968, 0.5, 0.9987], ["Hf", "1b", 0.7471, 0.5, 0.7489], ["Hf", "1b", 0.9978, 0.5, 0.4989], ["Pd", "1a", 0.4358, 0, 0.3113], ["Pd", "1a", 0.6857, 0, 0.0618], ["Pd", "1a", 0.9357, 0, 0.8118], ["Pd", "1b", 0.9357, 0.5, 0.3115], ["Pt", "1a", 0.186, 0, 0.5619], ["Pt", "1b", 0.1862, 0.5, 0.062], ["Pt", "1b", 0.4358, 0.5, 0.8115], ["Pt", "1b", 0.6855, 0.5, 0.5617], ["Sn", "1a", 0.123, 0, 0.3729], ["Sn", "1a", 0.3764, 0, 0.1252], ["Sn", "1a", 0.6264, 0, 0.8754], ["Sn", "1a", 0.8739, 0, 0.6254], ["Sn", "1b", 0.1203, 0.5, 0.8734], ["Sn", "1b", 0.3728, 0.5, 0.6239], ["Sn", "1b", 0.6226, 0.5, 0.3727], ["Sn", "1b", 0.8708, 0.5, 0.1245]], "relaxed_in": "r²SCAN", "starting_structure": "a calculated one from the Open Quantum Materials Database"}, "ground_state": {"method": "r²SCAN", "program": "dft", "energy_above_hull_meV_per_atom": 1, "magnetic_order": "none"}, "notes_on_the_results": {"notes": ["In 10²¹ V/m², Vzz comes out as +0.12 (asymmetry 0.86) at Pd1, +0.23 (asymmetry 0.71) at Pd2, −0.09 (asymmetry 0.27) at Pd3, −0.11 (asymmetry 0.67) at Pd4, +1.18 (asymmetry 0.39) at Pt1, +0.46 (asymmetry 0.51) at Pt2, −0.7 (asymmetry 0.02) at Pt3 and +0.86 (asymmetry 0.52) at Pt4. That isn't given as a value, since it's what is left of large parts that cancel, on which our codes have disagreed.", "Where the asymmetry is near 1, Vzz's sign and axis say little."]}, "run_times": {"this_property": ["r²SCAN single point with electric field gradients (24 atoms, 84 k-points): 42 s on 16 vCPUs (AMD EPYC)."]}}